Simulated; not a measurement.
{"material": "amorphous SiO₂/largely crystalline HfO₂ with an oxide layer of Ta", "family": "dipole layers between amorphous silica and largely crystalline hafnia", "design": {"dopant": "Ta", "codopant": null, "share": 50}, "added_cations_1e14_per_cm2": {"Ta": 7.26}, "method": "Learned potentials made this structure. NEP89 quenched the two films, and PET-MAD relaxed them, and then, with every mass set to 25 u, melted the middle of the stack at 5000 K, held it at 3200 K for 4.5 ps, cooled it to 1400 K in 9 ps and then to 100 K, and relaxed it. r²SCAN at 500 eV (PAW, Γ point, dipole correction) then relaxed it for up to 12 steps, towards 0.12 eV/Å. Atoms tagged 0 stayed where the potentials put them, and those tagged 2 moved as one body. The undoped stacks' and crystalline oxides' values were calculated beforehand in the DFT code, with the same PAW files. A threshold shift is the vacuum step of a blank, which is the same stack with a layer of HfO₂, less this stack's.", "check_against_measurements": "This method missed its check: for six elements, differences between mean shifts were 0.32 V off, where 0.25 was allowed and predicting no change gives 0.44. That supports a large change's direction, and not its size. The other quantities are unchecked.", "limits": "There is no silicon channel, gate metal or fixed charge, and the layer was put at the interface by hand. The potentials have no explicit long-range electrostatics. PET-MAD's energies favour large dipoles more than r²SCAN's do, so it probably exaggerates differences between layers. The slab's free faces can set its gap. The melt's height is fixed by an assumed volume for each oxide, which the added thickness mostly repeats.", "note": "This is one small glass. Its step scatters from glass to glass by 0.6 to 1.2 V, depending on the layer, so only the mean of many is a prediction. A state's shares are as the DFT code divides it among the atoms, and another division would give other shares.", "zero_of_the_shifts": "The blank only adds HfO₂ to HfO₂, which should shift nothing, yet its vacuum step lies 0.26 ± 0.05 V from that of the stack with no layer, for an unknown cause. So the zero of these shifts is unsure by about that much, and those from the blank were mostly more negative than the measured ones. This layer's mean shift is negative from the blank and positive from the stack with no layer, so the calculation doesn't show which way it moves a threshold.", "threshold_shift_of_all_cells_V": {"mean": -0.119, "standard_error": 0.067, "cells": 127, "mean_from_the_stack_with_no_layer": 0.142}, "r2SCAN": {"vacuum_step_hafnia_less_silica_eV": -1.109, "slab_gap_eV": 3.838, "highest_filled_state_shares": {"O": 0.94, "Si": 0.0, "Hf": 0.04, "Ta": 0.02}, "lowest_empty_state_shares": {"O": 0.33, "Si": 0.02, "Hf": 0.01, "Ta": 0.64}, "threshold_shift_V": -0.305, "largest_force_left_eV_per_angstrom": 0.184, "dopants": {"Ta": {"effective_coordination_number": 4.77, "oxygen_bond_angstrom": 1.92, "share_of_its_oxygens_on_Si": 0.28, "share_of_its_oxygens_on_Hf": 0.41}}, "Si_O_Si_bridges": 44, "oxygens_on_one_Si": 8, "O_O_bonds": 0}, "structure_from_the_learned_potentials": {"cell_angstrom": [10.5, 10.5, 30.0], "elements": "O O O O O Si Si O Si Si Si O Si Si O O O Si O Si Si O O Si Si Si O O O O O Si O O O O O O O O Si O O O Si O O O O O O O O Si O O O Si Si O Si Si Si O Si O Si O O O O O Hf O O O Hf O Hf O O O O O O O Hf O O O Hf Hf O O O O Hf O O O O O O Hf Hf O Hf O Hf O O Hf O O Hf Hf O O Hf O Hf O Hf O Hf O Hf O O Hf O Hf O O Hf O O O O O O O Hf Hf O O O O O O Ta Ta O O O Ta O O Ta O Ta Ta O O O O O O O O Ta Ta", "tags": "1010110000001111001011010011000100110011101000010101110010110100101101102112222212121122122122212121111111122221112221122112111222121212212112111111111111111111111111111111", "positions_angstrom": [[9.968, 7.53, 10.844], [6.463, 9.793, 5.328], [8.315, 6.054, 12.272], [7.145, 3.904, 5.709], [5.961, 4.804, 12.398], [9.37, 0.806, 9.115], [5.062, 9.721, 6.167], [4.737, 3.018, 6.252], [2.286, 0.317, 6.246], [1.471, 7.931, 7.515], [6.609, 5.971, 8.602], [3.157, 4.156, 7.982], [1.936, 5.08, 12.057], [9.644, 6.012, 11.358], [1.278, 8.106, 9.094], [1.279, 7.149, 14.846], [5.326, 6.929, 8.227], [5.747, 4.28, 6.444], [2.832, 6.092, 12.924], [3.699, 2.698, 7.442], [0.427, 8.729, 10.304], [4.697, 2.794, 11.164], [3.79, 0.089, 5.61], [5.77, 3.208, 12.311], [8.681, 3.822, 6.277], [6.807, 9.943, 8.596], [10.044, 10.041, 9.902], [4.242, 9.083, 11.856], [4.597, 8.189, 6.057], [6.177, 4.528, 7.995], [0.676, 4.201, 8.621], [3.805, 1.972, 10.103], [8.748, 3.639, 7.897], [8.982, 10.395, 5.389], [0.385, 5.486, 12.234], [6.768, 5.857, 10.166], [1.889, 9.407, 6.958], [8.011, 6.479, 7.881], [9.743, 2.232, 9.819], [7.735, 0.675, 9.128], [2.141, 4.13, 9.259], [4.516, 2.015, 8.661], [6.573, 8.304, 15.129], [9.978, 0.842, 7.606], [9.97, 1.032, 5.99], [5.452, 10.163, 7.706], [8.366, 7.775, 5.566], [2.354, 2.69, 9.979], [2.732, 6.909, 7.263], [1.574, 9.168, 11.371], [0.962, 0.732, 5.382], [3.833, 7.498, 14.897], [3.449, 0.439, 10.408], [2.934, 9.998, 11.611], [9.45, 2.54, 5.63], [2.49, 1.681, 7.12], [6.139, 7.48, 12.065], [7.912, 9.303, 5.907], [5.829, 8.943, 11.468], [6.291, 9.102, 9.908], [9.066, 6.73, 6.621], [6.783, 6.047, 11.761], [4.341, 6.862, 6.918], [4.889, 5.607, 6.013], [2.684, 6.403, 14.52], [9.337, 5.275, 5.939], [9.724, 3.729, 9.17], [6.688, 10.084, 12.254], [0.046, 7.358, 6.951], [2.354, 5.191, 10.478], [9.337, 4.891, 10.218], [7.828, 9.237, 7.541], [9.579, 9.453, 23.131], [0.913, 3.843, 19.962], [4.103, 2.586, 17.326], [0.191, 0.703, 22.852], [6.91, 7.703, 24.222], [5.759, 2.453, 24.662], [4.319, 2.451, 23.142], [2.951, 9.445, 24.604], [1.69, 9.155, 20.152], [0.506, 5.954, 24.668], [0.835, 0.526, 17.346], [5.759, 5.956, 24.662], [9.096, 7.207, 16.048], [9.19, 2.494, 20.892], [6.911, 4.204, 24.228], [2.949, 5.948, 24.616], [4.118, 9.494, 20.984], [0.192, 4.202, 22.855], [9.576, 2.454, 23.134], [3.048, 7.663, 20.557], [2.914, 0.702, 22.657], [5.439, 4.201, 22.846], [2.95, 2.444, 24.62], [3.801, 4.347, 19.056], [9.577, 5.954, 23.13], [3.733, 2.4, 20.843], [0.507, 2.451, 24.671], [9.167, 4.248, 18.865], [6.623, 2.529, 20.822], [4.3, 5.609, 17.043], [9.327, 5.872, 21.01], [5.13, 2.51, 19.218], [0.052, 5.721, 19.244], [6.894, 6.133, 20.237], [10.5, 9.638, 19.055], [5.44, 7.7, 22.836], [4.322, 5.949, 23.141], [2.916, 7.689, 22.656], [8.198, 2.457, 24.6], [8.152, 7.768, 20.486], [3.613, 0.516, 18.789], [4.094, 5.92, 21.082], [1.659, 7.699, 24.241], [1.657, 4.198, 24.247], [8.167, 4.203, 22.643], [1.634, 6.237, 20.431], [5.452, 5.831, 18.687], [8.166, 0.707, 22.642], [6.908, 0.704, 24.225], [6.387, 4.014, 18.858], [2.648, 0.498, 20.589], [8.198, 9.454, 24.592], [2.647, 4.4, 20.648], [0.947, 1.052, 19.887], [7.822, 0.824, 20.548], [2.914, 4.191, 22.663], [0.508, 9.451, 24.669], [4.324, 9.45, 23.134], [9.421, 9.486, 20.947], [1.659, 0.699, 24.243], [9.721, 7.622, 19.143], [0.195, 7.704, 22.847], [7.85, 4.204, 20.452], [5.759, 9.453, 24.655], [8.199, 5.957, 24.594], [0.946, 8.457, 17.517], [8.169, 7.701, 22.64], [6.81, 9.466, 20.846], [6.777, 6.444, 17.303], [5.437, 0.703, 22.84], [10.315, 2.428, 18.802], [5.541, 9.461, 19.251], [0.303, 9.853, 14.909], [5.308, 2.48, 13.705], [3.272, 10.07, 16.209], [6.255, 0.836, 19.026], [9.006, 9.646, 16.72], [5.609, 9.223, 17.16], [4.757, 9.06, 15.484], [2.872, 4.416, 17.08], [7.328, 8.524, 18.701], [7.127, 2.298, 12.158], [1.645, 2.836, 17.669], [6.598, 0.982, 13.527], [9.47, 2.229, 16.866], [2.601, 4.939, 15.236], [2.678, 1.157, 17.137], [2.668, 2.019, 15.31], [9.643, 0.766, 15.794], [1.828, 2.007, 13.716], [0.102, 1.822, 14.267], [8.008, 0.899, 14.736], [2.547, 0.515, 12.836], [2.067, 3.557, 12.665], [4.443, 7.66, 19.106], [9.095, 0.694, 18.997], [5.177, 10.495, 14.362], [1.474, 5.464, 17.759], [7.494, 8.041, 16.754], [0.174, 8.262, 15.891]]}, "structure_after_r2SCAN": {"cell_angstrom": [10.5, 10.5, 30.0], "elements": "O O O O O Si Si O Si Si Si O Si Si O O O Si O Si Si O O Si Si Si O O O O O Si O O O O O O O O Si O O O Si O O O O O O O O Si O O O Si Si O Si Si Si O Si O Si O O O O O Hf O O O Hf O Hf O O O O O O O Hf O O O Hf Hf O O O O Hf O O O O O O Hf Hf O Hf O Hf O O Hf O O Hf Hf O O Hf O Hf O Hf O Hf O Hf O O Hf O Hf O O Hf O O O O O O O Hf Hf O O O O O O Ta Ta O O O Ta O O Ta O Ta Ta O O O O O O O O Ta Ta", "tags": "1010110000001111001011010011000100110011101000010101110010110100101101102112222212121122122122212121111111122221112221122112111222121212212112111111111111111111111111111111", "positions_angstrom": [[10.028, 7.516, 10.895], [6.463, 9.793, 5.328], [8.35, 6.028, 12.277], [7.145, 3.904, 5.709], [5.955, 4.826, 12.397], [9.377, 0.798, 9.119], [5.062, 9.721, 6.167], [4.737, 3.018, 6.252], [2.286, 0.317, 6.246], [1.471, 7.931, 7.515], [6.609, 5.971, 8.602], [3.157, 4.156, 7.982], [2.018, 5.099, 12.125], [9.699, 5.987, 11.388], [1.282, 8.111, 9.095], [1.485, 7.322, 14.939], [5.326, 6.929, 8.227], [5.747, 4.28, 6.444], [2.87, 6.164, 12.988], [3.699, 2.698, 7.442], [0.453, 8.73, 10.321], [4.679, 2.842, 11.117], [3.79, 0.089, 5.61], [5.746, 3.229, 12.273], [8.681, 3.822, 6.277], [6.807, 9.943, 8.596], [10.044, 10.024, 9.903], [4.284, 9.09, 11.847], [4.597, 8.189, 6.057], [6.177, 4.528, 7.995], [0.676, 4.201, 8.621], [3.79, 1.976, 10.094], [8.748, 3.639, 7.897], [8.982, 10.395, 5.389], [0.44, 5.44, 12.26], [6.79, 5.862, 10.165], [1.889, 9.407, 6.958], [8.011, 6.479, 7.881], [9.748, 2.226, 9.821], [7.739, 0.675, 9.122], [2.142, 4.134, 9.274], [4.516, 2.015, 8.661], [6.809, 8.182, 15.255], [9.978, 0.842, 7.606], [9.97, 1.032, 5.99], [5.452, 10.163, 7.706], [8.366, 7.775, 5.566], [2.332, 2.675, 9.964], [2.732, 6.909, 7.263], [1.604, 9.198, 11.376], [0.962, 0.732, 5.382], [4.043, 7.595, 14.936], [3.47, 0.437, 10.397], [2.977, 10.015, 11.627], [9.45, 2.54, 5.63], [2.49, 1.681, 7.12], [6.211, 7.501, 12.067], [7.912, 9.303, 5.907], [5.872, 8.956, 11.471], [6.306, 9.096, 9.902], [9.066, 6.73, 6.621], [6.816, 6.049, 11.764], [4.341, 6.862, 6.918], [4.889, 5.607, 6.013], [2.861, 6.526, 14.59], [9.337, 5.275, 5.939], [9.728, 3.724, 9.174], [6.733, 10.114, 12.226], [0.046, 7.358, 6.951], [2.389, 5.169, 10.519], [9.368, 4.893, 10.226], [7.828, 9.237, 7.541], [10.098, 9.515, 23.327], [1.442, 3.912, 20.17], [4.573, 2.707, 17.362], [0.71, 0.765, 23.048], [7.429, 7.765, 24.418], [6.278, 2.515, 24.858], [4.838, 2.513, 23.338], [3.47, 9.507, 24.8], [2.295, 9.24, 20.307], [1.026, 6.016, 24.863], [1.566, 0.595, 18.023], [6.278, 6.018, 24.858], [9.462, 7.26, 16.29], [9.688, 2.549, 21.08], [7.43, 4.266, 24.423], [3.468, 6.01, 24.811], [4.674, 9.562, 21.179], [0.711, 4.263, 23.051], [10.095, 2.515, 23.33], [3.6, 7.733, 20.762], [3.433, 0.764, 22.852], [5.958, 4.263, 23.042], [3.469, 2.506, 24.816], [4.297, 4.346, 19.217], [10.096, 6.015, 23.326], [4.304, 2.487, 21.073], [1.026, 2.512, 24.867], [9.716, 4.246, 19.033], [7.126, 2.568, 20.986], [4.713, 5.763, 17.265], [9.83, 5.899, 21.199], [5.663, 2.531, 19.409], [0.573, 5.755, 19.457], [7.417, 6.197, 20.396], [11.076, 9.693, 19.355], [5.96, 7.761, 23.032], [4.841, 6.011, 23.337], [3.436, 7.751, 22.852], [8.717, 2.519, 24.795], [8.665, 7.818, 20.663], [4.228, 0.74, 19.01], [4.657, 5.965, 21.233], [2.178, 7.76, 24.437], [2.176, 4.26, 24.443], [8.686, 4.265, 22.838], [2.189, 6.301, 20.61], [5.883, 5.847, 18.957], [8.686, 0.769, 22.838], [7.427, 0.766, 24.421], [6.889, 4.07, 19.047], [3.218, 0.602, 20.782], [8.717, 9.516, 24.788], [3.185, 4.452, 20.84], [1.449, 1.208, 20.389], [8.371, 0.869, 20.733], [3.433, 4.253, 22.859], [1.027, 9.513, 24.865], [4.843, 9.512, 23.329], [9.938, 9.557, 21.173], [2.178, 0.761, 24.439], [10.289, 7.683, 19.415], [0.714, 7.766, 23.043], [8.385, 4.242, 20.611], [6.278, 9.515, 24.851], [8.718, 6.019, 24.79], [1.198, 8.629, 17.588], [8.688, 7.763, 22.836], [7.35, 9.501, 20.993], [7.164, 6.435, 17.508], [5.956, 0.765, 23.036], [10.936, 2.41, 19.026], [6.082, 9.532, 19.398], [0.724, 10.178, 15.123], [5.254, 2.437, 13.625], [3.715, 10.128, 16.473], [6.842, 0.887, 19.186], [9.177, 9.749, 16.468], [6.048, 9.258, 17.296], [5.082, 9.04, 15.636], [3.323, 4.555, 17.211], [7.857, 8.571, 18.817], [7.117, 2.36, 12.099], [2.132, 2.97, 17.832], [6.656, 1.035, 13.481], [10.054, 2.063, 16.946], [2.932, 5.105, 15.388], [3.184, 1.28, 17.304], [2.757, 1.986, 15.438], [9.774, 0.901, 15.617], [1.999, 2.035, 13.795], [0.21, 1.954, 14.11], [8.094, 1.144, 14.647], [2.657, 0.542, 12.849], [2.266, 3.608, 12.768], [4.975, 7.738, 19.306], [9.658, 0.709, 19.18], [5.409, 10.451, 14.466], [1.958, 5.6, 17.949], [7.798, 8.02, 16.89], [0.41, 8.475, 16.0]]}, "run_times": ["melt and quench of 2 cells with the learned potential PET-MAD, 64 runs (172 atoms): 2,169 to 5,211 s each on 4 vCPUs (AMD EPYC, Intel Xeon).", "r²SCAN relaxation, 128 runs (172 atoms): 123 to 933 s each on 16 vCPUs (AMD EPYC, Intel Xeon).", "HSE06 single point, 4 runs (172 atoms): 501 to 856 s each on 16 vCPUs (AMD EPYC, Intel Xeon)."]}